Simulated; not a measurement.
{"formula": "La3InS6", "space_group": "Cmc2_1", "property": "effective masses", "method": {"name": "r²SCAN+rVV10 without spin–orbit coupling or phonons, as the bare bands' conductivity masses, averaged over each edge's carriers at 300 K", "program": "The DFT code and BoltzTraP2 26.3.1", "known_error": "In our tests against HSE06 with spin–orbit coupling, r²SCAN's mean masses were 8% off for the electrons of 12 semiconductors and 13% off for the holes of nine, which were mostly too light."}, "notes": ["A carrier's mass is the harmonic mean over directions.", "The distance to the next band is the least at one k-point, among the states within 0.1 eV of the edge.", "Coordinates of k are in the reciprocal axes of the conventional cell.", "The remaining notes are on the crystal's structure and ground state.", "The gap in r²SCAN+rVV10 is typically 20 to 30% too narrow, by our tests."], "caution": "Some of these results are doubtful; see the notes after them.", "structure": {"cell": {"a": 11.186, "b": 13.965, "c": 6.84}, "sites": [["La", "4a", 0, 0.101, 0], ["La", "8b", 0.1869, 0.3995, 0.0746], ["In", "4a", 0, 0.303, 0.6111], ["S", "4a", 0, 0.2808, 0.2578], ["S", "4a", 0, 0.4656, 0.7657], ["S", "8b", 0.161, 0.0244, 0.287], ["S", "8b", 0.1686, 0.234, 0.7979]], "relaxed_in": "r²SCAN+rVV10", "starting_structure": "a calculated one from the Open Quantum Materials Database"}, "values": {"electron_mass_mₑ": 1.4, "electron_masses_by_direction_mₑ": {"along c": 0.74, "along b": 2.0, "along a": 2.8}, "electron_density_of_states_mass_mₑ": 3.5, "effective_density_of_conduction_states_at_300_K_per_cm3": 1.6e+20, "conduction_bottom_at": "near k = (0.12, 0, 0.43)", "distance_to_the_next_conduction_band_eV": 0.0, "hole_mass_mₑ": 1.9, "hole_masses_by_direction_mₑ": {"along c": 1.0, "along a": 2.0, "along b": 8.0}, "hole_density_of_states_mass_mₑ": 3.8, "effective_density_of_valence_states_at_300_K_per_cm3": 1.8e+20, "valence_top_at": "zone-boundary point k = (0, 1, 0)", "distance_to_the_next_valence_band_eV": 0.0}, "ground_state": {"method": "r²SCAN+rVV10", "program": "dft", "energy_above_hull_meV_per_atom": 23, "magnetic_order": "none"}, "notes_on_the_results": {"notes": ["HSE06 puts the conduction bottom at zone-boundary point k = (0, 1, 0), so the electrons' masses may differ from these.", "The remaining notes are on the crystal's structure and ground state.", "The crystal lies 23 meV per atom above another structure of this formula, a measured one (COD 2107394) in space group P2_12_12."]}, "run_times": {"this_property": ["r²SCAN+rVV10 single point with band energies, 6 runs (20 atoms, 16 k-points): from 20 s (bands at 24 k-points) to 2.1 min (bands at 320 k-points) on 16 vCPUs, summing to 8.7 min.", "r²SCAN+rVV10 single point with band energies (20 atoms, 16 k-points, bands at 2 k-points): 27 s on 4 vCPUs (Intel Xeon).", "BoltzTraP2, band interpolation and Boltzmann transport (20 atoms, 9 bands, 644 irreducible k-points): 8 s on 4 vCPUs (AMD EPYC).", "Together these used 2.4 vCPU-hours."]}}